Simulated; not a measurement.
{"formula": "Ag3Zn3Al", "space_group": "P6_3/m", "property": "plasma frequency and Fermi velocity", "method": {"name": "r²SCAN", "program": "The DFT code and BoltzTraP2 26.3.1", "known_error": "In our tests on 28 metals, its plasma frequencies missed the measured ones by 13% in the median and were mostly too high, most of all in the magnets Fe and FeSn, at 1.7 and 2.6 times the measured."}, "notes": ["BoltzTraP2 interpolated the bands from 2100 irreducible k-points. The sums over the Fermi surface are at 300 K, without spin–orbit coupling. The plasma frequency is Drude's, unscreened. All electrons are taken to have one mean free path λ, which isn't calculated. Correlations that make electrons heavier are left out."], "structure": {"cell": {"a": 7.486, "c": 4.477}, "sites": [["Ag", "6h", 0.4635, 0.0945, 0.25], ["Zn", "6h", 0.0476, 0.8156, 0.25], ["Al", "2c", "1/3", "2/3", 0.25]], "relaxed_in": "r²SCAN", "starting_structure": "a calculated one from the Alexandria database"}, "values": {"plasma_frequency_eV": 7.62, "rms_fermi_velocity_1e5_m_per_s": 12.2, "resistivity_times_mean_free_path_1e-16_ohm_m2": 10.7, "lowest_plasma_frequency_eV": 7.35, "highest_plasma_frequency_eV": 8.15, "resistivity_times_mean_free_path_along_best_axis_1e-16_ohm_m2": 9.72, "resistivity_times_mean_free_path_along_worst_axis_1e-16_ohm_m2": 11.3}, "ground_state": {"method": "r²SCAN", "program": "dft", "energy_above_hull_meV_per_atom": 14, "magnetic_order": "none"}, "notes_on_the_results": {"notes": ["The plasma frequency is 7.35 eV in the ab plane and 8.15 along c, with a root mean square of 7.62. On their own k-mesh, these sums have 0.23 states per eV and atom at the Fermi level.", "The resistivity times λ is 11.3 × 10⁻¹⁶ Ω m² in the ab plane and 9.72 along c, with a harmonic mean of 10.7."]}, "run_times": {"this_property": ["r²SCAN single point with band energies, 12 runs (14 atoms, 243 k-points): from 7 s (bands at 112 k-points) to 31 s (bands at 700 k-points) on 16 vCPUs (AMD EPYC), summing to 4.2 min.", "BoltzTraP2, band interpolation and Boltzmann transport, 5 runs (14 atoms): from 12 s (6 bands, 54 irreducible k-points) to 37 s (8 bands, 2,100 irreducible k-points) on 4 vCPUs (Intel Xeon), summing to 99 s.", "Together these used 73 vCPU-minutes."]}}